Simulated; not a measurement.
{"formula": "BaGa4Sb2O12", "space_group": "I4/m", "property": "refractive index and optical absorption", "method": {"name": "r²SCAN by independent particles, moved to HSE06's gap, without excitons, local fields, phonons or spin–orbit coupling", "program": "dft", "known_error": "In our tests on 54 crystals with direct gaps over 1.2 eV, it missed the refractive index measured below the gap by 3% on average, while Abbe numbers were about a quarter too high, and absorption near the edge was often only half the measured."}, "notes": ["If p, d or f levels of Sb form a band edge, spin–orbit coupling mixes them, which can brighten a weak or forbidden transition, though not one that parity forbids, and can shrink the spread between polarisations.", "The remaining notes are on the crystal's structure and ground state.", "The gap in r²SCAN is typically 20 to 30% too narrow, by our tests."], "structure": {"cell": {"a": 10.071, "c": 9.047}, "sites": [["Ba", "4e", 0, 0, 0.2174], ["Ga", "16i", 0.1496, 0.3361, 0.1656], ["Sb", "8h", 0.166, 0.6511, 0], ["O", "8h", 0.1516, 0.197, 0], ["O", "8h", 0.1592, 0.4576, 0], ["O", "16i", 0.0411, 0.6695, 0.168], ["O", "16i", 0.1533, 0.2012, 0.3351]], "relaxed_in": "r²SCAN", "starting_structure": "a guess, made by putting other elements into another crystal's structure, and relaxing or resizing it with learned potentials"}, "values": {"refractive_index_at_long_wavelengths": 1.86, "electronic_permittivity": 3.47, "refractive_index_at_589_nm": 1.89, "refractive_index_at_589_nm_by_polarisation": {"across c": 1.88, "along c": 1.91}, "birefringence_at_long_wavelengths": 0.038, "birefringence_at_589_nm": 0.038, "abbe_number": 47, "onset_of_direct_absorption_at_1_per_μm_eV": 5.07, "onset_above_band_gap_eV": 0.55, "onset_of_direct_absorption_at_10_per_μm_eV": 5.78, "direct_absorption_at_589_nm_per_μm": 0, "efficiency_of_an_ideal_solar_cell_0.5_μm_thick_by_direct_absorption_percent": 0.0}, "ground_state": {"method": "r²SCAN", "program": "dft", "energy_above_hull_meV_per_atom": 0, "magnetic_order": "none"}, "notes_on_the_results": {"notes": ["Every transition is moved up by 1.08 eV, which makes the least direct gap 4.52 eV, as in HSE06. That is also its band gap.", "The transition across r²SCAN's least direct gap, at Γ, is forbidden or nearly so: its Kane energy 2|p|²/m is under 0.01 eV. The first transition at that point whose mean Kane energy is 1 eV or more lies 0.52 eV higher.", "Direct absorption that is under 1 per μm, but can still matter in a thick piece, begins at the least direct gap of 4.52 eV.", "Some polarisation reaches 1 per μm at 5.03 eV, and at 5.34 eV all of them do, a spread of 0.31 eV. By axis, it is first reached at 5.03 eV across c and 5.34 eV along c.", "Up to 12 eV, the mean ε₂, smoothed by 0.1 eV, has peaks of 2.2 at 7.2 eV and 4.5 at 10.4 eV.", "The onsets share the error of HSE06's gap. In our tests on crystals other than halides to which it gave 4 to 6 eV, HSE06 missed 14 measured band gaps by 0.4 eV on average, nearly always too narrow, and 28 edges of absorption by as much, either way."]}, "run_times": {"this_property": ["HSE06 single point with band energies (38 atoms, 16 k-points, bands at 2 k-points): 75 s on 16 vCPUs (AMD EPYC).", "r²SCAN single point with independent-particle optics (38 atoms, 32 k-points, 278 bands, k·p interpolation between the k-points): 2.4 min on 4 vCPUs (AMD EPYC).", "r²SCAN single point with independent-particle optics (38 atoms, 32 k-points, 1 k-point for the optics, 67 empty bands): 38 s on 4 vCPUs (AMD EPYC).", "Together these used 32 vCPU-minutes."]}}